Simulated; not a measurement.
{"formula": "BaCuSeF", "space_group": "P4/nmm", "property": "point defect", "of": {"defect": "La on Ba's site"}, "method": {"name": "r²SCAN supercell at one k-point, searched from several starting structures in PBEsol, corrected for its size, and set against HSE06's band edges", "program": "VASP 6.6.1, with our DFT code for the band edges and the permittivity, and pydefect 0.10.1 for the correction", "known_error": "Twenty donors' levels were 0.15 eV from measured ones on average, but the seven deeper than 0.1 eV were 0.4 off and the worst 1.4; formation energies were 0.5 eV off for Schottky and Frenkel pairs, nearly all in halides, and a like calculation of neutral oxygen vacancies was 0.8 eV off."}, "notes": ["Charges from +1 to −1 were calculated, in a supercell of 64 atoms whose images lie 11.9 Å apart. There, at one mean-value k-point, away from Γ, VASP relaxed seven defect structures with PBEsol, and then, with r²SCAN, the best at each charge that the defect held. A relaxation stops, often at its first step in the second functional, once it is predicted to gain under 4 meV more in the first or 8 meV in the second, and that gain is counted. One that runs out of steps may have up to 50 meV left. The size correction (after Kumagai and Oba) uses a static permittivity of 12.3 to 13.3 by axis.", "The remaining notes are on the crystal's structure and ground state.", "r²SCAN puts Cu's and Ag's filled d levels too high, so such a compound's gap is typically 0.6 to 1.1 eV too narrow, and can close."], "caution": "Some of these results are doubtful; see the notes after them.", "values": {"host_band_gap_eV": 2.55, "stable_charges": [1, 0], "further_charges_may_be_stable": true, "transition_levels": [{"charges": "+1/0", "above_valence_band_eV": null, "below_conduction_band_eV": null}], "formation_energy_with_fermi_level_at_valence_band_top_eV": {"+1": -0.28, "0": null}, "formation_energy_with_fermi_level_in_mid_gap_eV": 0.99, "growth_for_these_energies": {"favours_the_defect": "most", "chemical_potentials_from_elements_at_0_K_eV": {"La": -5.48, "Ba": -4.34}, "in_equilibrium_with": ["elemental Cu", "solid La₂SeF₄ (structure by analogy)", "solid BaLaCuSe₃ from the Materials Project"]}, "unpaired_electrons": {"+1": 0, "0": 1}}, "structure": {"origin_choice": 2, "cell": {"a": 4.221, "c": 9.17}, "sites": [["Ba", "2c", 0.25, 0.25, 0.3288], ["Cu", "2a", 0.75, 0.25, 0], ["Se", "2c", 0.25, 0.25, 0.8483], ["F", "2b", 0.75, 0.25, 0.5]], "relaxed_in": "r²SCAN", "starting_structure": "a calculated one from the Materials Project"}, "ground_state": {"method": "r²SCAN", "program": "our DFT code", "energy_above_hull_meV_per_atom": 0, "magnetic_order": "none"}, "notes_on_the_results": {"notes": ["Aligned by the mean electrostatic potential, HSE06's valence-band top lies 0.64 eV below r²SCAN's, and its conduction-band bottom 0.16 eV above r²SCAN's, whose gap is 1.75 eV with the supercell's settings. Unless it is said below, a deep level stays put while those edges move, so its depth changes by that edge's shift.", "It isn't known whether the defect can turn negative.", "At a charge of +1, it has 4 F at 2.41 Å and 4 Se at 3.28 to 3.30 Å, where Ba had 4 F at 2.63 Å and 4 Se at 3.40 Å. At a charge of 0 the defect has the localised electron. 89% of its orbital is on one La. The La's 4 bonds to F, of 2.41 Å, lengthen by 0.08 Å, and its 4 bonds to Se, of 3.28 to 3.30 Å, lengthen by between 0.09 and 0.12 Å.", "The following capture's numbers are only for information, and aren't settled, since the energy of one of its two charges isn't. At a charge of 0 the defect can capture a hole from the valence-band top, which frees 2.05 eV. The atoms then move, by 2.4 amu^½ Å in mass-weighted distance, and give 0.41 eV to phonons, so the emission peaks at 1.65 eV. Of that relaxation, 0.17 eV is the correction for the cell's size, mostly for the ions' polarisation beyond it. The motion and its forces are only those within the cell. By the forces that set off that motion, the phonons' mean energy is 31 meV, and so the Huang–Rhys factor is 13. That makes the band 0.27 eV wide at half its height in the cold, and 0.36 eV at 300 K. The two states' parabolas cross 1.7 eV up, which is the classical barrier to capture without light. Any error in HSE06's gap passes into these energies.", "Where La has a partly filled d or f shell, its levels are less sure, since r²SCAN misplaces such a shell. At a charge of −1 the extra electrons spread widely from each of the search's usual starting structures that settled in PBEsol, whose conduction band lies too low. So three distorted starting structures were relaxed again at a k-point where that band lies 0.43 eV higher. None gave a settled structure with those electrons localised in the gap. A DX centre isn't ruled out.", "At a charge of 0 the electron settles on La, whose empty 4f levels r²SCAN puts too low, so that charge's energy and levels aren't settled.", "These numbers aren't settled, and are only for information. With the Fermi level at the valence-band top, the formation energy came out at 1.77 eV at a charge of 0. A localised carrier's energy is from an orbital of the distorted cell without it, and moves with its band edge from r²SCAN to HSE06. Counted from the valence-band top, the runs put the level (+1/0) at 2.05 eV.", "F₂ is taken as no richer than at 1000 K and 1 bar, and all else is at 0 K. With the Fermi level less than 0.28 eV above the valence-band top its energy is below zero, so it would form until it had pushed the Fermi level back.", "Only the nearest neighbours are listed, so longer bonds may be left out. HSE06 often makes so wide a gap too narrow, by a few tenths of an eV or, in the widest, by over 2 eV, so levels may lie further from one edge or both than is given, and one just inside the true gap may be missed. The edges' error also passes into the formation energies of charged states, and of those with a shallow or localised carrier."]}, "run_times": {"this_property": ["Our DFT code, r²SCAN single point (8 atoms, 64 k-points): 8 s on 4 vCPUs (AMD EPYC).", "Our DFT code, HSE06 single point (8 atoms, 64 k-points): 27 s on 16 vCPUs (AMD EPYC).", "Our DFT code, r²SCAN single point with band energies (8 atoms, 128 k-points, bands at 4 k-points): 11 s on 4 vCPUs (AMD EPYC).", "Our DFT code, r²SCAN DFPT Γ-point phonons, permittivity and Born charges with their ground state (8 atoms, 100 k-points, further k-points of its own for the field's response): 45 s on 16 vCPUs (AMD EPYC).", "pydefect, finite-size charge corrections, 12 runs: 2 to 4 s each on 4 vCPUs, summing to 34 s.", "Its runs, timed or not, include those on the perfect crystal, and any on an element, but not those behind its hull of competing phases."]}}